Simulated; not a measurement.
{"formula": "RuP4", "space_group": "P-1", "property": "point defect", "of": {"defect": "interstitial H"}, "method": {"name": "r²SCAN supercell at one k-point, searched from several starting structures in PBEsol, corrected for its size, and set against HSE06's band edges", "program": "VASP 6.6.1, with our DFT code for the band edges and the permittivity, and pydefect 0.10.1 for the correction", "known_error": "Hydrogen's levels were 0.07 eV from measured ones on average in eight semiconductors; formation energies were 0.5 eV off for Schottky and Frenkel pairs, nearly all in halides, and a like calculation of neutral oxygen vacancies was 0.8 eV off."}, "notes": ["Charges from +1 to −1 were calculated, in a supercell of 75 atoms whose images lie 10.2 Å apart. There, at one mean-value k-point, away from Γ, VASP relaxed 13 defect structures with PBEsol, and then, with r²SCAN, the best at each charge that the defect held. A relaxation stops, often at its first step in the second functional, once it is predicted to gain under 4 meV more in the first or 8 meV in the second, and that gain is counted. One that runs out of steps may have up to 50 meV left. The size correction (after Kumagai and Oba) uses a static permittivity of 17.8 to 19.6 by axis.", "H₂ is taken as no richer than at 1000 K and 1 bar, and all else is at 0 K.", "Only its likeliest places were calculated, so a lower one may have been missed. Only the nearest neighbours are listed, so longer bonds may be left out.", "The remaining notes are on the crystal's structure and ground state.", "The gap in r²SCAN is typically 20 to 30% too narrow, by our tests."], "structure": {"cell": {"a": 4.732, "b": 7.17, "c": 7.548, "alpha": 111.1, "beta": 90.37, "gamma": 100.52}, "sites": [["Ru", "1a", 0, 0, 0], ["Ru", "2i", 0.0587, 0.6265, 0.3291], ["P", "2i", 0.1787, 0.1616, 0.7849], ["P", "2i", 0.2059, 0.7042, 0.8759], ["P", "2i", 0.273, 0.4272, 0.4508], ["P", "2i", 0.3409, 0.914, 0.5625], ["P", "2i", 0.3912, 0.1691, 0.2316], ["P", "2i", 0.4016, 0.6317, 0.0993]], "relaxed_in": "r²SCAN", "starting_structure": "a measured one from the Crystallography Open Database"}, "values": {"host_band_gap_eV": 1.93, "stable_charges": [1, -1], "transition_levels": [{"charges": "+1/-1", "above_valence_band_eV": 1.25, "below_conduction_band_eV": 0.67}], "formation_energy_with_fermi_level_at_valence_band_top_eV": {"+1": 0.75, "-1": 3.26}, "formation_energy_with_fermi_level_in_mid_gap_eV": 1.71, "growth_for_these_energies": {"favours_the_defect": "most", "chemical_potentials_from_elements_at_0_K_eV": {"H": -0.71}, "in_equilibrium_with": ["H₂ gas at 1000 K and 1 bar"]}}, "ground_state": {"method": "r²SCAN", "program": "our DFT code", "energy_above_hull_meV_per_atom": 0, "magnetic_order": "none"}, "notes_on_the_results": {"notes": ["Aligned by the mean electrostatic potential, HSE06's valence-band top lies 0.39 eV below r²SCAN's, and its conduction-band bottom 0.21 eV above r²SCAN's, whose gap is 1.32 eV with the supercell's settings. Unless it is said below, a deep level stays put while those edges move, so its depth changes by that edge's shift.", "The level (+1/−1) takes more than one electron at once (negative U), and there the charge 0 lies 0.65 eV higher by a hydrogen-like estimate.", "At a charge of +1, it has 1 Ru at 1.65 Å and 1 P at 1.71 Å. At a charge of −1, it has 1 P at 1.42 Å."]}, "run_times": {"this_property": ["Our DFT code, r²SCAN single point (15 atoms, 45 k-points): 9 s on 4 vCPUs (AMD EPYC).", "Our DFT code, HSE06 single point with band energies (15 atoms, 72 k-points, bands at 8 k-points): 4.9 min on 16 vCPUs (AMD EPYC).", "Our DFT code, r²SCAN single point with band energies (15 atoms, 96 k-points, bands at 4 k-points): 10 s on 16 vCPUs (Intel Xeon).", "Our DFT code, r²SCAN DFPT Γ-point phonons, permittivity and Born charges with their ground state (15 atoms, 72 k-points, 240-point k-mesh for the density and further k-points of its own for the field's response): 2.2 min on 16 vCPUs (AMD EPYC).", "pydefect, finite-size charge corrections, 13 runs: 2 to 3 s each on 4 vCPUs, summing to 34 s.", "Its runs, timed or not, include those on the perfect crystal, and any on an element, but not those behind its hull of competing phases."]}}